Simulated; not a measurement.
{"formula": "Hf4AlGeN2", "space_group": "P-6m2", "property": "optical response and colour of a metal", "method": {"name": "r²SCAN", "program": "dft", "known_error": "In our tests on 21 metals, its reflectance near 633 nm missed the measured one by 4 percentage points in the median, but by 19 to 28 in copper, TiN and AuAl₂, and in an earlier test by 38 in VN."}, "notes": ["The spectrum is that of independent particles, without local fields or spin–orbit coupling. The free electrons' damping isn't calculated, but taken as 0.1 eV. The transitions between bands are smeared by 0.1 eV, and their lifetimes, which would smooth peaks and dips, are left out.", "A reflectance is a flat surface's at normal incidence, and the colour is that of its mirror reflection in daylight. They and ε are means over polarisations. The film is free-standing and has that mean ε, and the sunlight is AM1.5G. The sphere is far smaller than the wavelength, and a value for a range is a mean over photon energy. The dip is the lowest clear local minimum from 390 to 750 nm, and its place is only rough.", "The lowest plasmon is taken as the first energy at which ε₁ rises through zero with an ε₂ under 2, or under 5 if that zero is sharp. The strongest peak of energy loss can lie far higher. Over 8 eV ε₁ often grazes zero, so the plasmon can be many eV wide, and another zero could have counted. Its energy hasn't been tested against measurement."], "values": {"unscreened_plasma_energy_of_free_electrons_eV": 4.63, "least_unscreened_plasma_energy_over_polarisations_eV": 3.16, "polarisation_of_plasmon_and_onset": "across c", "lowest_plasmon_eV": 15.79, "interband_onset_eV": null, "reflectance_percent": {"450 nm": 54, "550 nm": 49, "633 nm": 52, "650 nm": 53}, "permittivity_at_633_nm": {"ε1": 0.18, "ε2": 17}, "dip_in_reflectance": {"wavelength_nm": 540, "reflectance_percent": 49}, "interband_ε2": {"0.5 eV": 48, "0.75 eV": 48, "1 eV": 34, "1.25 eV": 27, "1.5 eV": 24, "2 eV": 16, "3 eV": 15, "5 eV": 6.4}, "colour_CIELAB": {"L*": 76, "a*": 3, "b*": -3, "C*": 4}, "sunlight_absorbed_by_an_opaque_piece_percent": 41, "daylight_through_a_10_nm_film_percent": 26, "width_of_hyperbolic_range_eV": 0.0, "absorption_of_a_small_sphere_in_water_um2_per_um3": {"400 to 700 nm": 14, "700 to 1350 nm": 5.7}, "mean_interband_ε2_from_800_to_2500_nm": 36}, "structure": {"cell": {"a": 3.198, "c": 13.885}, "sites": [["Hf", "2g", 0, 0, 0.3474], ["Hf", "2h", "1/3", "2/3", 0.1642], ["Al", "1a", 0, 0, 0], ["Ge", "1d", "1/3", "2/3", 0.5], ["N", "2i", "2/3", "1/3", 0.2558]], "relaxed_in": "r²SCAN", "starting_structure": "a calculated one from the Open Quantum Materials Database"}, "ground_state": {"method": "r²SCAN", "program": "dft", "energy_above_hull_meV_per_atom": 114, "magnetic_order": "none"}, "notes_on_the_results": {"notes": ["The free electrons' plasma energy is 4.63 eV (5.2 across c and 3.2 along c). The plasmon is given for light polarised across c, where the crystal conducts best. That polarisation's ε₁ first rises through zero at 2.09 eV, but with an ε₂ of 16 that is too damped to count as a plasmon. The lowest zero that is sharp, or has little loss, is the plasmon at 15.79 eV.", "Up to 8 eV, the mean ε₂ of the transitions between bands has a local peak of 53 at 0.6 eV. For light polarised across c, the ε₂ of the transitions between bands is already over 1 at 0.3 eV, the lowest energy that is looked at, so no onset is given. A clear window, in which it stays under 1 just above the plasmon, is looked for only where the plasmon lies under 5 eV.", "At 633 nm, by axis, ε is −3.1 + 17i across c and 6.8 + 17i along c. Depending on the polarisation, it reflects 55% across c and 46% along c, a contrast of 9 points.", "The absorption of a small sphere of it in water has no strong, clear peak between 0.5 and 5 eV, but rises to 70 μm² per μm³ by 5 eV. The sphere's plasmon needs ε₁ near −3.5 and a small ε₂.", "From 6.69 eV to 7.28 eV, ε₁ is negative for one polarisation and positive for another, and that is the widest of several such stretches. But to count as hyperbolic it has to be larger in size than ε₂ in both, and no such range is 0.05 eV wide. Within that stretch it comes nearest at 7.05 eV, where ε is 0.43 + 6.7i across c and −0.47 + 7.3i along c."]}, "run_times": {"this_property": ["r²SCAN single point with independent-particle optics (8 atoms, 784 k-points, 125 bands, k·p interpolation between the k-points): 2.9 min on 4 vCPUs (Intel Xeon)."]}}